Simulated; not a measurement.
{"formula": "Ni2PtBi6", "space_group": "P-31m", "property": "electric field gradients and quadrupole couplings", "method": {"name": "r²SCAN+rVV10", "program": "our DFT code", "known_error": "These runs use's own PAW data, which differ from the ground state's."}, "notes": ["Spin–orbit coupling is left out, which can move the gradients at and beside Pt and Bi. In our tests it moved some heavy elements' by next to nothing, and Bi's in Bi₂Se₃ by over half.", "We haven't compared a gradient at Pt with measurement, so the known error doesn't cover it."], "caution": "Some of these results are doubtful; see the notes after them.", "values": {"sites": {"Ni": {"Vzz_1e21_V_per_m2": 0.49, "asymmetry": 0.0, "isotope": "61Ni", "quadrupole_coupling_size_MHz": 1.92, "highest_NQR_line_MHz": 0.96}, "Pt": {"Vzz_1e21_V_per_m2": -4.63, "asymmetry": 0.0}, "Bi": {"Vzz_1e21_V_per_m2": 29.6, "asymmetry": 0.36, "Vzz_axis": "at 76° to its shortest bond (to Ni)", "isotope": "209Bi", "quadrupole_coupling_size_MHz": 302, "highest_NQR_line_MHz": 49.9}}}, "structure": {"cell": {"a": 6.879, "c": 5.401}, "sites": [["Ni", "2c", "1/3", "2/3", 0], ["Pt", "1b", 0, 0, 0.5], ["Bi", "6k", 0.357, 0, 0.2583]], "relaxed_in": "r²SCAN+rVV10", "starting_structure": "a calculated one from the Alexandria database"}, "ground_state": {"method": "r²SCAN+rVV10", "program": "our DFT code", "energy_above_hull_meV_per_atom": 25, "magnetic_order": "none"}, "notes_on_the_results": {"notes": ["The gradients are for atoms at rest. Vzz is the tensor's principal value of largest size. A coupling is the size of eQVzz/h, for the isotope's tabulated quadrupole moment Q (Stone, IAEA, INDC(NDS)-0833, 2021, and for Bi arXiv:2503.19488).", "By Löwdin's projections in our DFT code, Bi's p orbital along the axis of Vzz holds 1.01 electrons, and the two across it 1.11 each on average. These counts move charge from anions to cations, so they compare only between sites with like neighbours, and to about 0.03 electron. In our tests an imbalance of under 0.2 electron followed the gradient poorly.", "The gradient at Pt is what is left of large parts that cancel.", "The gradient at Ni is less sure than the known error says. In our repeats of gradients over 0.3 × 10²¹ V/m² that passed our other checks, our DFT code's and VASP's sizes differed by over a quarter at 17 of 48 sites of Ni, against 4% of the sites of most other elements.", "At Ni and Pt, a coarser mesh of k-points may change the gradient by up to a quarter, or by 0.04 × 10²¹ V/m² where it is small."]}, "run_times": {"this_property": ["Our DFT code, r²SCAN+rVV10 single point with electric field gradients (9 atoms, 2,160 k-points): 2.0 min on 4 vCPUs (Intel Xeon).", "Our DFT code, r²SCAN+rVV10 single point with electric field gradients on a coarser k-mesh as a check (9 atoms, 1,200 k-points): 2.3 min on 4 vCPUs (Intel Xeon).", "Our DFT code, r²SCAN+rVV10 single point (9 atoms, 441 k-points): 39 s on 4 vCPUs (AMD EPYC).", "Together these used 20 vCPU-minutes."]}}